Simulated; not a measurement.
{"step": "Al(N(CH3)2)3Cl* → Al(N(CH3)2)3* + Cl*", "face": "IrAl(110)", "about": "Part of a network of reactions for the thermal atomic layer deposition of IrAl on itself. The slab was cut from the crystal at rev-vdW-DF2's lattice (a = 3.006 Å), and is 6.5 Å thick, with its lowest 50% of atoms held and Al and Ir outermost. In rev-vdW-DF2 it had the lowest surface energy, by only 1 to 3%, of 8 endings of 5 low-index faces that aren't polar, each in its smallest cell, at chemical potentials midway between those of the film's equilibria with its two neighbouring solids. In rev-vdW-DF2's tests of this slab with Cl, CO and an adatom, a finer k-mesh than the energies' moved an energy of adsorption by up to 0.04 eV (2.2%), a wider cell (where the site was the same) by 0.02 eV (1.0%), and more held layers by 0.08 eV (4.1%), where the percentages are of those energies' mean size.", "method": "Plane-wave PAW DFT in our DFT code. rev-vdW-DF2 made the structures and vibrations, from starts that learned potentials proposed, and r²SCAN+rVV10, optB88-vdW and RPBE are single points on those structures. optB88-vdW is close kin to rev-vdW-DF2, so their agreement shows little, and RPBE has no dispersion, so it binds large fragments too weakly. A star marks what is adsorbed. Each fragment is alone in its cell on a clean face, where a film that grows is crowded and rough. Energies are electronic, with no zero-point energy unless they say so. The slab is Al56Ir56, with its lowest 56 atoms held, in a cell of 1.79 nm² by 25 Å, with a dipole correction. Its k-mesh is 2×2 shifted for structures and 2×2 shifted for energies, which are extrapolated from a Gaussian smearing of 0.2 eV. Each energy had a search for lower electronic states. rev-vdW-DF2's also tested for a magnet, and the other methods have spin only where it found one. Wavenumbers are with the slab held still, so by the reduced mass the stretch of a bond to one of its atoms is too low, by up to about half where that atom is much the lighter. Reactants and products are each at their lowest found, and apart, from runs that aren't among those timed here. For a metal complex that any cycle doses, a whole silane, H2, O2, O3 and N2O, that is only among the forms in which it lands from the gas. Atoms count as bonded within 1.22 times the sum of their covalent radii plus 0.1 Å, and hollows of different stacking aren't told apart.", "search": "The learned potential PET-MAD began 18 scans and 40 guesses with the bonds half made, and refined the lowest, which it also tried at 24 other places. Another learned potential climbed from 32 copies of the lowest tops. DFT tried 4 of the lowest paths, and a lower one may exist. Moves between sites and conformers are taken to be faster than the step. One calculator jumped between all these structures, which is the likely cause of any warning on its trajectory's energy.", "known_errors": ["Against 15 barriers of small molecules on Ru, Rh, Ir and NiAl, derived from measurements (three are those of functionals that match molecular beams, one of them RPBE), the mean absolute error was 0.41 eV (46% of the mean size) in rev-vdW-DF2, 0.50 (55%) in r²SCAN+rVV10, 0.35 (39%) in optB88-vdW and 0.16 (18%) in RPBE. On average rev-vdW-DF2 put the 7 from the gas 0.56 eV (77%) too low, the 5 splittings on the surface 0.29 eV (31%) too low and the 3 recombinations 0.28 eV (22%) too high. In rev-vdW-DF2, 29 differences between them of over 0.2 eV (0.87 on average) were 58% off, and 86% had the right sign. So rev-vdW-DF2 missed our pass mark (0.2 eV and 25%, with differences under 50% off and 85% right in sign). RPBE met it. Trends between faces are barely tested. No measured case had a halogen, a precursor or a large ligand, or was on Mo or a silicide.", "In all 26 whole reactions that were checked against tabulated enthalpies (of metal halides, carbonyls and RuO₄), all four methods put the way from the gaseous precursor to the film too far uphill, by a mean 1.6 to 1.9 eV a molecule (47% to 57% of the mean size). Their spread doesn't show this error, and how it's shared among the steps is unknown.", "A random 162 steps were searched again on PET-MAD alone, about three times as hard and from another seed. In rev-vdW-DF2 its top was over 0.1 eV lower (about 14% of a typical barrier) in 24, and that much higher in 11. Only 10 of the lower ones were converged saddles that lead to the products, and those were at most 0.5 eV lower.", "As a test of the program alone, VASP made r²SCAN+rVV10 single points on the same structures for 1099 steps of smaller fragments without spin. Its barriers differed from our DFT code's by a mean 0.004 eV (0.6% of their mean size), and by at most 0.03."], "outcome": "The top is a saddle that was converged on DFT's forces, with a negative curvature along its mode. DFT relaxations from its two sides gave the structures before and after it. Those could stop at 0.05 eV/Å, so either may be a shelf and no true minimum.", "reaction_energy_eV": {"rev-vdW-DF2": -0.12, "r²SCAN+rVV10": -0.02, "optB88-vdW": -0.1, "RPBE": -0.52, "range": "0.50 eV, 263% of their mean size (0.10 eV without RPBE)", "signs": "too near zero to tell"}, "in_rev-vdW-DF2": {"apart": {"Al(N(CH3)2)3Cl*": "Al to 2 Al; N to 1 Al (×2); N to 1 Ir", "Al(N(CH3)2)3*": "Al to 2 Al and 1 Ir; N to 1 Al (×2)", "Cl*": "Cl to 2 Al and 1 Ir"}, "along_the_path": {"before": {"eV_against_the_top_on_the_structures_mesh": -0.51, "parting_Al1–Cl29_Å": 2.2, "bonded": "N to 1 Ir (×2); Cl to 1 Al"}, "top": {"eV_against_the_top_on_the_structures_mesh": 0.0, "parting_Al1–Cl29_Å": 2.73, "bonded": "Al to 1 Al and 2 Ir; N to 1 Ir (×2); Cl to 1 Al and 1 Ir"}, "after": {"eV_against_the_top_on_the_structures_mesh": -0.39, "parting_Al1–Cl29_Å": 4.2, "bonded": "Al to 1 Al and 2 Ir; N to 1 Ir (×2); Cl to 1 Al and 2 Ir"}}, "at_the_top": {"bonds_to_the_slab_Å": {"Al1–Ir(s)": [2.92, 3.06], "Al1–Al(s)": [2.96], "N15–Ir(s)": [2.29], "N24–Ir(s)": [2.21], "Cl29–Ir(s)": [2.49], "Cl29–Al(s)": [2.63]}, "own_bonds_Å": {"Al1–N6": 1.83, "C2–N6": 1.45, "N6–C7": 1.45, "Al1–N15": 1.91, "C11–N15": 1.49, "N15–C16": 1.48, "Al1–N24": 1.93, "C20–N24": 1.48, "N24–C25": 1.49, "Al1–Cl29": 2.73}, "bader_charge_e": -0.27, "bader_charges_e": {"Al1": 2.35, "C2": 0.36, "N6": -1.36, "C7": 0.35, "C11": 0.28, "N15": -1.25, "C16": 0.3, "C20": 0.29, "N24": -1.23, "C25": 0.29, "Cl29": -0.65}, "work_function_eV": {"clean": 5.18, "with_it": 4.39}, "d_band_centre_of_the_bonded_atoms_when_clean_eV": -1.7, "largest_move_of_a_slab_atom_Å": 0.25, "wavenumbers_cm-1": "35i 47 55 64 83 106 119 133 140 159 167 190 213 221 225 235 245 261 266 271 285 303 318 336 348 374 385 389 468 494 536 585 605 892 899 967 989 994 1054 1060 1064 1077 1093 1098 1117 1123 1129 1148 1187 1195 1244 1373 1381 1392 1394 1402 1407 1414 1417 1420 1423 1426 1431 1433 1443 1445 1450 1453 1469 2830 2847 2859 2866 2872 2875 2875 2883 2925 2927 2950 2957 2982 3002 3003 3009 3027 3029", "structure_Å": "Al1 0.00 0.00 2.47; C2 0.51 0.21 5.30; H3 0.31 1.27 5.07; H4 1.56 0.15 5.68; H5 -0.15 -0.07 6.15; N6 0.28 -0.64 4.16; C7 0.42 -2.04 4.54; H8 -0.31 -2.31 5.32; H9 1.43 -2.26 4.94; H10 0.26 -2.71 3.68; C11 2.09 1.89 2.83; H12 2.61 2.75 2.36; H13 2.68 0.98 2.65; H14 2.04 2.07 3.92; N15 0.72 1.75 2.27; C16 -0.03 2.92 2.76; H17 -1.05 2.98 2.35; H18 -0.09 2.91 3.87; H19 0.48 3.86 2.48; C20 -2.77 0.75 2.81; H21 -2.61 1.74 2.38; H22 -2.59 0.79 3.90; H23 -3.83 0.49 2.66; N24 -1.89 -0.28 2.20; C25 -2.32 -1.56 2.81; H26 -2.30 -1.48 3.91; H27 -1.65 -2.38 2.52; H28 -3.34 -1.82 2.48; Cl29 2.22 -1.53 2.01; Al(s) 0.70 -1.26 -0.12; Ir(s) 0.75 1.39 0.01; Ir(s) -1.76 -0.38 0.00; Ir(s) 3.17 -2.17 -0.20"}}, "notes": ["Whatever has over nine atoms other than H is in a wider cell than the rest. Each energy is taken against its own cell's clean slab."], "run_times": ["a search for a fragment's poses with the learned potential PET-MAD (141 atoms): 917 s on 16 vCPUs (AMD EPYC).", "a search for a step's saddles with the learned potential PET-MAD (141 atoms): 1,684 s on 16 vCPUs (AMD EPYC).", "rev-vdW-DF2 search for a saddle and its ends in our DFT code, with the learned potential PET-MAD choosing the steps, 2 runs (141 atoms): 1,433 to 2,142 s each on 16 vCPUs (AMD EPYC).", "rev-vdW-DF2 relaxation of a slab in our DFT code (112 atoms): 81 s on 16 vCPUs (AMD EPYC).", "rev-vdW-DF2 single point on a slab in our DFT code, with a search for lower electronic states, 3 runs (112 to 141 atoms): 57 to 543 s each on 16 vCPUs (AMD EPYC, Intel Xeon).", "r²SCAN+rVV10 single point on a slab in our DFT code, with a search for lower electronic states, 2 runs (112 to 141 atoms): 185 to 245 s each on 16 vCPUs (AMD EPYC).", "optB88-vdW single point on a slab in our DFT code, with a search for lower electronic states, 2 runs (112 to 141 atoms): 68 to 75 s each on 16 vCPUs (AMD EPYC).", "RPBE single point on a slab in our DFT code, with a search for lower electronic states, 2 runs (112 to 141 atoms): 44 to 50 s each on 16 vCPUs (AMD EPYC).", "searches for saddles and their ends with a learned potential, and not DFT (141 atoms): 28 s on one shared H100.", "rev-vdW-DF2 force constants of an adsorbate by finite differences in our DFT code, 5 runs (141 atoms): 801 to 1,482 s each on 16 vCPUs (AMD EPYC, Intel Xeon)."]}